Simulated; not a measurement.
{"formula": "CsNaTcCl6", "space_group": "P-31c", "property": "refractive index and optical absorption", "method": {"name": "r²SCAN+rVV10 by independent particles, moved to HSE06's gap, without excitons, local fields, phonons or spin–orbit coupling", "program": "dft", "known_error": "We have no test on magnets, and in our tests on 54 other crystals with direct gaps over 1.2 eV, it missed the refractive index measured below the gap by 3% on average."}, "notes": ["In a magnet one shift for all transitions is crude, and those within an ion's own shell, which colour many such crystals, are missing.", "The onsets share the error of HSE06's gap. In our one test on a magnet of a 4d or 5d metal HSE06's gap was about 2 eV wider than the measured one, and in 44 magnetic insulators of 3d metals it missed by 0.7 eV on average.", "The remaining notes are on the crystal's structure and ground state.", "Without a U, the gap in r²SCAN+rVV10 of a compound with moments on an open d shell can be several times too narrow.", "r²SCAN+rVV10 can choose the wrong magnetic order, or give one to a crystal that really has none."], "caution": "Some of these results are doubtful; see the notes after them.", "structure": {"cell": {"a": 6.734, "c": 14.97}, "sites": [["Cs", "2b", 0, 0, 0], ["Na", "2c", "1/3", "2/3", 0.25], ["Tc", "2d", "2/3", "1/3", 0.25], ["Cl", "12i", 0.0429, 0.3864, 0.658]], "relaxed_in": "r²SCAN+rVV10", "starting_structure": "a calculated one from the Alexandria database"}, "values": {"refractive_index_at_long_wavelengths": 1.73, "electronic_permittivity": 3.0, "refractive_index_at_589_nm": 1.78, "birefringence_at_long_wavelengths": 0.003, "birefringence_at_589_nm": 0.003, "abbe_number": 19, "onset_of_direct_absorption_at_1_per_μm_eV": 3.51, "onset_above_band_gap_eV": 0.1, "onset_of_direct_absorption_at_10_per_μm_eV": 4.39, "direct_absorption_at_589_nm_per_μm": 0, "efficiency_of_an_ideal_solar_cell_0.5_μm_thick_by_direct_absorption_percent": 0.8}, "ground_state": {"method": "r²SCAN+rVV10", "program": "dft", "energy_above_hull_meV_per_atom": 74, "magnetic_order": "antiferromagnetic"}, "notes_on_the_results": {"notes": ["Every transition is moved up by 1.20 eV, which makes the least direct gap 3.42 eV, as in HSE06. That is also its band gap, to within 0.02 eV.", "The transition across r²SCAN+rVV10's least direct gap is forbidden or nearly so: its Kane energy 2|p|²/m is under 0.01 eV. The first transition at that point whose mean Kane energy is 1 eV or more lies 1.09 eV higher.", "The polarisations' onsets lie close together: their spread, from where one reaches 1 per μm to where all do, is 0.06 eV.", "Up to 10 eV, the mean ε₂, smoothed by 0.1 eV, has 7 peaks, of which the lowest in energy and the most prominent are 0.33 at 3.6 eV, 4.8 at 4.7 eV, 4.4 at 7.0 eV and 4.1 at 7.7 eV.", "The order of its spins splits polarisations that the given structure makes alike, so the spread of the onsets is unsure, and the birefringence may owe something to that order."]}, "run_times": {"this_property": ["HSE06 single point with band energies (36 atoms, 4 k-points, bands at 6 k-points, spin-polarised): 1.9 min on 32 vCPUs (Intel Xeon).", "r²SCAN+rVV10 single point with independent-particle optics (36 atoms, 54 k-points, 372 bands, k·p interpolation between the k-points, spin-polarised): 8.8 min on 16 vCPUs (Intel Xeon).", "r²SCAN+rVV10 single point with independent-particle optics (36 atoms, 54 k-points, 1 k-point for the optics, 90 empty bands, spin-polarised): 2.3 min on 16 vCPUs (Intel Xeon).", "Together these used 4.0 vCPU-hours."]}}